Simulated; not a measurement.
{"material": "amorphous InTaO₄ on monolayer MoS₂", "family": "amorphous insulators on monolayer channels", "design": {"channel": "MoS2", "host": "In", "guest": "Ta", "share": 0.5, "nitrogen": 0}, "what": "one cell of amorphous InTaO₄", "formula": "In18Ta18O72", "method": "Quenched from the melt with the learned potential PET-MAD, which also gave the vibrations, and relaxed with its cell in r²SCAN (our DFT code). The gap with vibrations is from one snapshot, so its difference from the gap at rest is noisy. A gap is at Γ. It passes over one filled level for every 20 anions, and up to as many empty ones that are spread over fewer than ten atoms. The optical permittivity is from r²SCAN in VASP.", "check_against_measurements": {"summary": "This method failed its check, against 20 barriers for holes by photoemission on MoS₂ and WS₂ of one or more layers. A change of insulator was 1.31 eV off (root mean square), where 0.5 was allowed and predicting no change gives 1.28. The values were 1.0 eV off, and the worst, one each of TiO₂ and ZnO, 2.5 eV. Three changes of channel on silica were 0.95 eV off, against 0.57. Six conduction edges by internal photoemission were from 0.4 eV too low to 1.4 eV too high. These figures are from before hydrogen was tethered to the anions in the melt. The channel's gap, which the barrier for electrons subtracts, is unchecked, as are the density, the permittivity and the bonds.", "properties": {}}, "caveats": ["By our own rule, a cell is partly crystallised if its cations' strongest Bragg peak is over half a perfect crystal's. Glassy ones have 0.15 to 0.4 of it, and some lie between.", "The hybrid's gaps of these glasses can miss those of real films by about 2 eV either way. Silica's is 9.9 eV against a measured 8.9 (Afanas'ev and Stesmans, 2000)."], "quench_ps": 14.4, "partly_crystallised": false, "density_g_cm3": 6.96, "optical_permittivity_zz": 4.05, "gap_ev": {"r2scan": 2.864, "hse06": 3.912, "dielectric_dependent_pbe0": 4.628, "dielectric_dependent_pbe0_with_vibrations": 4.424}, "cations": {"In": {"anions_around": 5.278, "median_bond_angstrom": 2.155}, "Ta": {"anions_around": 5.611, "median_bond_angstrom": 1.962}}, "largest_force_left_ev_angstrom": 0.047, "structure_from_learned_potential": {"lattice_angstrom": [[11.59, 0.0, 0.0], [0.0, 11.59, 0.0], [0.0, 0.0, 11.59]], "sites_fractional": [["Ta", 0.0306, 0.3164, 0.9844], ["O", 0.6423, 0.8646, 0.1004], ["O", 0.3305, 0.792, 0.4484], ["Ta", 0.5927, 0.0431, 0.4512], ["In", 0.0984, 0.0534, 0.0958], ["Ta", 0.449, 0.5604, 0.1826], ["O", 0.7462, 0.3243, 0.7428], ["Ta", 0.7492, 0.8179, 0.5033], ["In", 0.102, 0.1472, 0.4145], ["O", 0.2101, 0.8761, 0.2519], ["In", 0.7206, 0.5593, 0.3081], ["O", 0.8841, 0.2392, 0.9889], ["O", 0.5671, 0.4841, 0.7263], ["In", 0.2398, 0.8779, 0.758], ["In", 0.8382, 0.0619, 0.2794], ["In", 0.4815, 0.288, 0.0665], ["Ta", 0.3994, 0.6523, 0.879], ["O", 0.8039, 0.5517, 0.6991], ["In", 0.1064, 0.1902, 0.7382], ["O", 0.8456, 0.6131, 0.184], ["O", 0.1752, 0.2162, 0.5687], ["O", 0.7221, 0.6676, 0.9946], ["O", 0.6469, 0.356, 0.0433], ["Ta", 0.8899, 0.4131, 0.7532], ["O", 0.0882, 0.1678, 0.9443], ["O", 0.5069, 0.9841, 0.31], ["In", 0.3604, 0.0988, 0.2914], ["O", 0.5303, 0.9335, 0.9027], ["O", 0.2863, 0.0802, 0.1188], ["O", 0.1391, 0.8901, 0.0269], ["O", 0.0973, 0.6834, 0.143], ["O", 0.0441, 0.974, 0.4712], ["O", 0.0492, 0.8594, 0.7831], ["O", 0.4077, 0.9599, 0.6611], ["Ta", 0.8561, 0.5809, 0.021], ["O", 0.46, 0.1304, 0.4689], ["O", 0.7663, 0.9547, 0.4072], ["O", 0.8065, 0.4726, 0.8999], ["O", 0.904, 0.5233, 0.3887], ["In", 0.7918, 0.0733, 0.976], ["O", 0.1253, 0.4779, 0.2871], ["O", 0.3946, 0.8685, 0.1004], ["O", 0.5746, 0.4618, 0.2491], ["O", 0.2346, 0.2427, 0.3171], ["Ta", 0.3892, 0.0035, 0.0057], ["O", 0.3506, 0.4776, 0.3404], ["O", 0.5583, 0.6686, 0.2596], ["O", 0.4875, 0.1292, 0.9868], ["O", 0.3271, 0.4204, 0.6142], ["In", 0.5973, 0.3015, 0.3341], ["O", 0.7713, 0.3587, 0.3038], ["O", 0.6849, 0.1471, 0.3687], ["In", 0.446, 0.7894, 0.5843], ["O", 0.7101, 0.484, 0.4899], ["O", 0.2525, 0.028, 0.4198], ["Ta", 0.2212, 0.776, 0.1208], ["O", 0.8897, 0.8206, 0.587], ["O", 0.9303, 0.9867, 0.048], ["O", 0.9872, 0.2846, 0.395], ["O", 0.7042, 0.116, 0.8236], ["O", 0.1575, 0.8324, 0.5927], ["O", 0.0242, 0.4171, 0.8549], ["In", 0.3155, 0.1014, 0.585], ["O", 0.6513, 0.077, 0.612], ["O", 0.9483, 0.4188, 0.6014], ["O", 0.4952, 0.6068, 0.5359], ["O", 0.7494, 0.1328, 0.143], ["O", 0.2262, 0.3004, 0.8164], ["Ta", 0.0145, 0.9211, 0.6272], ["Ta", 0.7903, 0.1639, 0.6778], ["Ta", 0.8777, 0.378, 0.4539], ["Ta", 0.3636, 0.3531, 0.7671], ["O", 0.0798, 0.74, 0.3884], ["O", 0.9357, 0.2425, 0.7459], ["In", 0.0105, 0.6161, 0.2837], ["Ta", 0.4133, 0.4734, 0.4903], ["O", 0.9603, 0.6752, 0.9537], ["In", 0.6396, 0.4045, 0.872], ["O", 0.4759, 0.5897, 0.0277], ["In", 0.5197, 0.8335, 0.2268], ["O", 0.2824, 0.7204, 0.9636], ["O", 0.0145, 0.0905, 0.2556], ["O", 0.4718, 0.3402, 0.8917], ["In", 0.53, 0.0618, 0.7689], ["O", 0.8007, 0.2452, 0.5391], ["O", 0.6656, 0.7281, 0.6224], ["In", 0.9742, 0.851, 0.942], ["O", 0.9336, 0.4299, 0.0821], ["O", 0.3302, 0.6679, 0.2001], ["O", 0.4715, 0.2275, 0.2325], ["O", 0.4218, 0.2017, 0.7108], ["O", 0.145, 0.3293, 0.1018], ["O", 0.3552, 0.7394, 0.7372], ["O", 0.5177, 0.3599, 0.4823], ["Ta", 0.6493, 0.8141, 0.9499], ["O", 0.3452, 0.5124, 0.827], ["O", 0.5845, 0.8778, 0.4975], ["O", 0.7615, 0.7124, 0.3939], ["Ta", 0.6637, 0.5635, 0.6232], ["Ta", 0.1845, 0.8546, 0.4205], ["In", 0.7952, 0.3117, 0.1306], ["O", 0.1558, 0.0286, 0.6875], ["O", 0.2981, 0.9955, 0.8796], ["O", 0.9029, 0.044, 0.6644], ["O", 0.7828, 0.888, 0.8968], ["O", 0.361, 0.4182, 0.1289], ["O", 0.5515, 0.7124, 0.8561], ["Ta", 0.2314, 0.3803, 0.2337]]}, "structure_after_r2scan": {"lattice_angstrom": [[11.162, 0.221, -0.031], [0.221, 11.939, -0.166], [-0.031, -0.166, 11.601]], "sites_fractional": [["Ta", 0.053, 0.3139, 0.9743], ["O", 0.6658, 0.8879, 0.0931], ["O", 0.341, 0.7922, 0.4401], ["Ta", 0.594, 0.0508, 0.4495], ["In", 0.0936, 0.0457, 0.0834], ["Ta", 0.4747, 0.5573, 0.1575], ["O", 0.7288, 0.3393, 0.7545], ["Ta", 0.7473, 0.8266, 0.496], ["In", 0.0915, 0.1398, 0.4084], ["O", 0.2172, 0.8615, 0.2469], ["In", 0.7244, 0.561, 0.3154], ["O", 0.8961, 0.2464, 0.9967], ["O", 0.5517, 0.5228, 0.7489], ["In", 0.2455, 0.8754, 0.7534], ["In", 0.8262, 0.0615, 0.2651], ["In", 0.4825, 0.2792, 0.0678], ["Ta", 0.4062, 0.6401, 0.8574], ["O", 0.798, 0.5657, 0.7174], ["In", 0.0949, 0.1824, 0.7348], ["O", 0.855, 0.6063, 0.1879], ["O", 0.1628, 0.207, 0.5676], ["O", 0.7381, 0.6799, 0.0016], ["O", 0.6357, 0.3766, 0.0703], ["Ta", 0.8793, 0.423, 0.7642], ["O", 0.089, 0.156, 0.9378], ["O", 0.5145, 0.9853, 0.303], ["In", 0.3565, 0.0937, 0.2883], ["O", 0.5375, 0.9386, 0.897], ["O", 0.2833, 0.0626, 0.1195], ["O", 0.1334, 0.8742, 0.0265], ["O", 0.1089, 0.6716, 0.1444], ["O", 0.037, 0.9695, 0.4664], ["O", 0.0521, 0.8624, 0.7758], ["O", 0.4071, 0.9528, 0.6643], ["Ta", 0.8742, 0.5819, 0.0242], ["O", 0.4496, 0.1305, 0.4655], ["O", 0.7634, 0.9527, 0.3946], ["O", 0.7951, 0.4784, 0.9166], ["O", 0.9119, 0.5208, 0.3954], ["In", 0.7942, 0.0977, 0.9748], ["O", 0.1205, 0.4596, 0.2689], ["O", 0.4087, 0.8589, 0.0933], ["O", 0.5549, 0.4807, 0.288], ["O", 0.2194, 0.2273, 0.307], ["Ta", 0.3965, 0.9926, 0.005], ["O", 0.327, 0.4407, 0.3729], ["O", 0.5892, 0.6701, 0.217], ["O", 0.4831, 0.1244, 0.9932], ["O", 0.3284, 0.4003, 0.6279], ["In", 0.5934, 0.3077, 0.3312], ["O", 0.7668, 0.3709, 0.3069], ["O", 0.6843, 0.1512, 0.3667], ["In", 0.4523, 0.7876, 0.5804], ["O", 0.7138, 0.4948, 0.506], ["O", 0.2488, 0.0198, 0.4147], ["Ta", 0.2266, 0.7659, 0.1144], ["O", 0.8802, 0.8369, 0.5944], ["O", 0.9214, 0.9863, 0.0331], ["O", 0.9772, 0.28, 0.3999], ["O", 0.7007, 0.1247, 0.8244], ["O", 0.1623, 0.8389, 0.586], ["O", 0.0146, 0.4318, 0.8621], ["In", 0.3093, 0.0919, 0.5836], ["O", 0.6477, 0.0889, 0.6108], ["O", 0.9439, 0.4215, 0.612], ["O", 0.4852, 0.5965, 0.5403], ["O", 0.7419, 0.1559, 0.1398], ["O", 0.1957, 0.3037, 0.835], ["Ta", 0.0132, 0.9315, 0.6254], ["Ta", 0.7819, 0.1838, 0.6814], ["Ta", 0.8759, 0.3853, 0.4639], ["Ta", 0.3432, 0.3445, 0.7815], ["O", 0.0822, 0.7382, 0.386], ["O", 0.9268, 0.2547, 0.7584], ["In", 0.0206, 0.6084, 0.2876], ["Ta", 0.4143, 0.4566, 0.5061], ["O", 0.9748, 0.6711, 0.9501], ["In", 0.6183, 0.4359, 0.8959], ["O", 0.5, 0.5612, 0.9954], ["In", 0.5469, 0.8368, 0.2164], ["O", 0.2983, 0.7087, 0.9573], ["O", 0.0078, 0.0813, 0.2473], ["O", 0.4706, 0.3305, 0.8914], ["In", 0.5274, 0.0623, 0.77], ["O", 0.7888, 0.2601, 0.5454], ["O", 0.6514, 0.7351, 0.6114], ["In", 0.9691, 0.8426, 0.9304], ["O", 0.9531, 0.4305, 0.0784], ["O", 0.3502, 0.6563, 0.1864], ["O", 0.4521, 0.2379, 0.2385], ["O", 0.3986, 0.1902, 0.7224], ["O", 0.1718, 0.3186, 0.0877], ["O", 0.355, 0.7274, 0.7248], ["O", 0.5326, 0.3503, 0.4959], ["Ta", 0.6609, 0.8165, 0.9456], ["O", 0.33, 0.501, 0.8307], ["O", 0.5831, 0.893, 0.4987], ["O", 0.7637, 0.7145, 0.3929], ["Ta", 0.6557, 0.578, 0.6341], ["Ta", 0.1866, 0.8527, 0.4145], ["In", 0.8073, 0.3274, 0.1337], ["O", 0.1569, 0.0264, 0.6873], ["O", 0.2925, 0.9831, 0.8865], ["O", 0.9084, 0.0656, 0.6617], ["O", 0.7883, 0.8683, 0.8676], ["O", 0.3735, 0.4239, 0.1382], ["O", 0.5518, 0.7225, 0.8606], ["Ta", 0.2444, 0.3659, 0.239]]}, "run_times": ["r²SCAN and HSE06 on the channel in our DFT code, 2 runs (3 to 12 atoms): 8 to 30 s each on 16 vCPUs (AMD EPYC, Intel Xeon).", "melt, quench and vibrations of the glass with PET-MAD, 6 runs (108 atoms): 1,815 to 2,124 s each on 4 vCPUs (AMD EPYC).", "r²SCAN relaxation of the glass in our DFT code, 6 runs (108 atoms): 241 to 476 s each on 16 vCPUs (AMD EPYC).", "levels of the glass in our DFT code, once with HSE06 and twice with dielectric-dependent PBE0, 6 runs (108 atoms): 308 to 527 s each on 16 vCPUs (AMD EPYC, Intel Xeon).", "melt and quench of the film with PET-MAD, 16 runs (126 atoms): 1,960 to 2,379 s each on 4 vCPUs (AMD EPYC).", "relaxation of the sheet on the film with PET-MAD and D3, 16 runs (162 atoms): 306 to 633 s each on 4 vCPUs (AMD EPYC, Intel Xeon).", "r²SCAN+rVV10 relaxation of the stack in our DFT code, 16 runs (162 atoms): 56 to 187 s each on 16 vCPUs (AMD EPYC, Intel Xeon)."]}